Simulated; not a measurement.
{"molecule": "Ti(NH2)(NMe2)", "what": "The cross section and rate for the ionisation of amido(dimethylamido)titanium by electrons, with its polarisability, in the gas", "formula": "C2H8N2Ti", "ligands": {"NH2": "amido", "NMe2": "dimethylamido"}, "about": "Each species is calculated as one molecule in vacuum, in its lowest form found. Molecules are chosen to fill series, and some have never been made.", "series": ["The ions of M(NH2)(NMe2), in the gas", "The ions of Ti(NMe2)X, in the gas", "The ions of Ti(NH2)X, in the gas", "The ions of Ti(NH2)ₙ(NMe2), in the gas", "The ions of Ti(NH2)₂₋ₙ(NMe2)ₙ, in the gas", "The ions of Ti(NH2)(NMe2)ₙ, in the gas"], "method": {"structure": "The lowest form found of the neutral, a triplet, from starts that the learned potential OrbMol-v2 proposed. It was relaxed in ωB97X-D3(BJ), in PySCF.", "cross_section": "The binary-encounter-Bethe (BEB) model of Kim and Rudd (Phys. Rev. A 50, 3954), a formula with no fitted constant, on the binding and kinetic energies of Hartree–Fock orbitals from PySCF 2.15.1. Those are in def2-TZVP. The level with the largest share (98%) of the orbital that ωB97X-D3(BJ)'s ion lacks is moved to ωB97M-V's vertical ionisation energy, as is any that lies above that, and the others keep Hartree–Fock's energies, which are often too deep. The rates depend strongly on those levels, so they're rougher than the peak. It's the total over all the ions that a collision gives, but leaves out excitation followed by autoionisation. Orbitals of like energies are listed together. Atoms beyond Ne have that basis uncontracted, and SBKJC core potentials, after Huo and Kim (Chem. Phys. Lett. 319, 576). Ionisation from those cores is left out.", "on_G₀W₀'s_levels": "The same sum, on ωB97X-D3(BJ)'s orbitals in that basis, with their binding energies from PySCF's G₀W₀ (density-fitted, by analytic continuation), and with no level moved. Each estimates a band of the photoelectron spectrum, without spin–orbit coupling, though beyond about 20 eV a real band often breaks up into satellites. Levels that DFT puts deeper than 40 eV only keep DFT's energies, and are marked so. A level's make-up is Löwdin's, in the free atoms' orbitals. Each spin has levels of its own, which only roughly stand for the ion's multiplets.", "dipole_and_polarisability": "ωB97M-V without its VV10 term, in PySCF, with all electrons in x2c-TZVPPall and diffuse functions. The polarisability is the electronic part alone, from the dipole in small static fields."}, "checks_against_measurements": ["On 1 measured peak cross section of a transition metal's compound, BEB on Hartree–Fock's levels is off by 0.30 Å² (2.0%), but that is too few to judge. BEB on G₀W₀'s levels is off by 9.7%.", "The rates, and the cross sections away from the peak, aren't checked.", "On 23 measured first photoelectron bands of transition metals' compounds (mostly closed shells), G₀W₀ is off by a mean of 0.25 eV (2.6%) and at most 0.7 eV, which passes the limit of 5% that was set beforehand. Their deeper levels aren't checked.", "On 16 measured polarisabilities (of hydrides, halides, three metallocenes and OsO4), ωB97M-V is off by a mean of 0.31 Å³ (3.6%), which passes the limit of 6% that was set beforehand, as do its trends. It had no case like this one, so this counts as unchecked."], "doubts": ["Some of these results are doubtful; see the notes after them."], "vertical_ionisation_energy_eV": {"ωB97M-V": 6.07, "PBE0-D3(BJ)": 6.09, "r²SCAN-D4": 6.1, "B2GP-PLYP-D3(BJ)": 6.03, "CCSD(T)": 6.1}, "Hartree–Fock_orbitals_[binding_eV,kinetic_eV,electrons]": [[7.1, 44.3, 1, "moved to the ionisation energy"], [8.9, 39.5, 1], [9.2, 40.9, 1], [9.8, 37.6, 1], [10.1, 39.2, 1], [10.9, 98.6, 1], [11.9, 46.8, 2], [13.5, 45.6, 2], [13.9, 33.7, 2], [14.5, 27.2, 2], [16.2, 34.1, 4], [16.6, 26.1, 2], [17.0, 29.3, 2], [22.2, 39.9, 2], [25.8, 36.7, 2], [28.9, 50.2, 2], [31.7, 47.3, 2], [46.7, 65.6, 2], [47.7, 63.9, 1], [50.4, 65.1, 3], [77.4, 36.9, 1], [80.2, 37.0, 1], [306.0, 436.0, 4], [421.7, 601.9, 4]], "BEB_cross_section_Å²": {"8 eV": 0.334, "10 eV": 0.806, "12 eV": 1.63, "15 eV": 3.09, "20 eV": 6.07, "30 eV": 10.3, "50 eV": 13.8, "70 eV": 14.6, "100 eV": 14.3, "200 eV": 11.4, "500 eV": 6.78, "1000 eV": 4.13}, "its_peak": {"eV": 74, "Å²": 14.6}, "BEB_rate_coefficient_for_Maxwellian_electrons_m³_per_s": {"kT = 2 eV": {"value": 1.1e-15, "with_the_methods'_highest_and_lowest_ionisation_energies": [1.1e-15, 1.1e-15]}, "kT = 3 eV": {"value": 5.4e-15, "with_the_methods'_highest_and_lowest_ionisation_energies": [5.4e-15, 5.5e-15]}, "kT = 5 eV": {"value": 2.6e-14, "with_the_methods'_highest_and_lowest_ionisation_energies": [2.5e-14, 2.6e-14]}, "kT = 10 eV": {"value": 1.1e-13, "with_the_methods'_highest_and_lowest_ionisation_energies": [1.1e-13, 1.1e-13]}}, "on_G₀W₀'s_levels": {"G₀W₀_levels_[binding_eV,kinetic_eV,electrons,make-up]": [[6.1, 49.4, 1, "49% Ti 3d, 44% Ti 4s"], [6.9, 99.0, 1, "94% Ti 3d"], [8.3, 42.3, 2, "70% N 2p"], [9.0, 41.5, 2, "84% N 2p"], [10.9, 48.7, 2, "48% N 2p"], [12.1, 47.6, 2, "69% N 2p"], [13.2, 34.1, 2, "51% C 2p, 33% H 1s"], [13.8, 27.8, 2, "59% C 2p, 38% H 1s"], [15.1, 35.2, 1, "40% C 2p, 34% N 2p"], [15.2, 35.1, 3, "49% N 2p, 27% H 1s"], [15.4, 26.5, 2, "53% C 2p, 26% H 1s"], [15.7, 29.6, 2, "48% C 2p, 25% H 1s"], [19.8, 41.1, 2, "32% H 1s, 24% C 2p"], [22.9, 38.0, 2, "47% C 2s, 31% H 1s"], [25.0, 50.9, 2, "61% N 2s, 30% H 1s"], [27.1, 48.0, 2, "41% N 2s, 28% C 2s"], [41.4, 64.3, 3, "98% Ti 3p", "DFT's"], [43.0, 64.6, 3, "98% Ti 3p", "DFT's"], [66.7, 36.5, 1, "98% Ti 3s", "DFT's"], [68.2, 36.7, 1, "98% Ti 3s", "DFT's"], [280.1, 435.5, 4, "99% C 1s", "DFT's"], [390.8, 601.4, 4, "100% N 1s", "DFT's"]], "BEB_cross_section_Å²": {"8 eV": 0.36, "10 eV": 1.22, "12 eV": 2.3, "15 eV": 4.15, "20 eV": 7.66, "30 eV": 12.4, "50 eV": 16.1, "70 eV": 16.8, "100 eV": 16.3, "200 eV": 13.0, "500 eV": 7.66, "1000 eV": 4.65}, "its_peak": {"eV": 72, "Å²": 16.8}, "BEB_rate_coefficient_for_Maxwellian_electrons_m³_per_s": {"kT = 2 eV": 1.4e-15, "kT = 3 eV": 7.2e-15, "kT = 5 eV": 3.3e-14, "kT = 10 eV": 1.4e-13}, "agreement": "Its first level, at 6.14 eV, is 1% above ωB97M-V's vertical ionisation energy. Its peak is 15% above that on Hartree–Fock's levels, and its rate at kT = 3 eV is 33% above theirs."}, "in_ωB97M-V": {"dipole_moment_D": 1.15, "mean_polarisability_Å³": 15.9}, "atoms_in_ωB97X-D3(BJ)_Å": "Ti 0.000 0.000 0.000; N 1.660 -0.962 -0.220; H 2.332 -1.202 0.497; H 2.012 -1.320 -1.101; C -0.712 0.932 2.952; N -0.838 0.746 1.531; C -2.031 1.314 0.945; H -1.553 0.468 3.506; H -0.687 2.005 3.229; H 0.221 0.471 3.309; H -2.099 2.414 1.063; H -2.041 1.127 -0.159; H -2.969 0.867 1.333", "notes_on_the_results": {"doubts": ["Ti(NH2)(NMe2) keeps 1 imaginary mode, of up to 124i cm⁻¹, which pushing the atoms that way didn't remove."]}, "run_times": ["ωB97X-D3(BJ) relaxations of a neutral species, with its vibrations, and its single points in four functionals and with spin–orbit coupling, and its ions at that structure, its Hartree–Fock orbitals and its dipole in small fields, in PySCF (13 atoms): 3,448 s on 4 vCPUs (Intel Xeon).", "ωB97X-D3(BJ) single points of a neutral and its cation, with the neutral's Hartree–Fock orbitals and G0W0 levels, in PySCF (13 atoms): 178 s on 4 vCPUs (Intel Xeon)."]}